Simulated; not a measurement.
{"formula": "Ag2TiTeO6", "space_group": "R3", "property": "spontaneous polarisation and its reversal", "method": {"name": "r²SCAN, by the Berry phase along a path from a relaxed non-polar structure, at 0 K", "program": "The DFT code, with our own scripts for that structure, the path, the branch and the barrier", "known_error": "The error of these figures isn't known, since our tests against measurement counted no such run."}, "notes": ["Of four far references that were found, DFT was given only the one that a learned potential, PET-OMat, chose after relaxing each itself. No value here is the potential's.", "References were sought only in the crystal's primitive cell. An antipolar order that needs a larger cell wasn't tried, and could lie far lower, even below the crystal.", "The search can miss a real ferroelectric, as in our tests it did NaNO₂, which reverses by turning its groups.", "The values leave out spin–orbit coupling.", "The remaining notes are on the crystal's structure and ground state.", "r²SCAN puts Cu's and Ag's filled d levels too high, so such a compound's gap is typically 0.8 to 1.5 eV too narrow, and can close."], "caution": "Some of these results are doubtful; see the notes after them.", "values": {"spontaneous_polarisation_μC_per_cm2": null, "switching_barrier_upper_bound_meV_per_atom": null, "polar_well_depth_upper_bound_meV_per_atom": null, "ideal_switching_field_upper_bound_MV_per_cm": null}, "structure": {"cell": {"a": 5.242, "c": 16.59}, "sites": [["Ag", "3a", 0, 0, 0], ["Ag", "3a", 0, 0, 0.2819], ["Ti", "3a", 0, 0, 0.4804], ["Te", "3a", 0, 0, 0.7997], ["O", "9b", 0.0032, 0.3928, 0.0721], ["O", "9b", 0.0588, 0.7121, 0.5368]], "relaxed_in": "r²SCAN", "starting_structure": "a calculated one, made by putting other elements into a structure from the Materials Project or the Crystallography Open Database and relaxing it with the learned potential PET-OMat"}, "ground_state": {"method": "r²SCAN", "program": "dft", "energy_above_hull_meV_per_atom": 0, "magnetic_order": "none"}, "notes_on_the_results": {"notes": ["This run failed a check, so its figures are only in these notes, as calculated, and aren't given as values. The route that was found is so long and so high that it says little of the crystal's own polarisation.", "The polarisation came out as 4.0 μC/cm², along +c. The polarisation is the change from the reference, a non-polar structure halfway to the reversed crystal, on the one branch that the Berry phase follows over 10 points of a path from there to the crystal, which are interpolated and not relaxed. It is the charge that this route carries, and one that moves other atoms, or turns whole molecules, can give another size or the opposite sign.", "Relaxed with its symmetry held, the reference has space group C2/m, and came out 265 meV per atom above the crystal.", "With its own axes and origin, it has a = 5.383 Å, b = 10.024 Å, c = 5.046 Å and beta = 94.27°, with Ag at 4e (0.25, 0.25, 0), Ti at 2c (0, 0, 0.5), Te at 2d (0, 0.5, 0.5), O at 4i (0.2755, 0, 0.7828) and O at 8j (0.2485, 0.1262, 0.3519).", "From the reference to the crystal, the crystal's sites move along the polarisation by Ag1 +0.48, Ag2 −0.37, Ti +0.15, Te −0.08, O1 −0.02 and O2 +0.02 Å, measured from the mean of the O atoms. The largest shift in any direction is 1.59 Å, of Ag.", "Barrier to reversal: at most 451 meV per atom, at 49% of the way from the crystal to the reference. The points between the two are interpolated and not relaxed, so the hump may be far smaller or absent on a better path, and another route could be easier. Without the hump, the barrier would be the reference's own height.", "No switching field is given, since the polarisation, as interpolated over 8 even steps, grows only slowly along part of the path, or falls there.", "The path has a gap at every point that was calculated, and the reference's is 0.18 eV.", "The search found only far references, which take a large shear, or a shift of over 1.2 Å for some atom or 0.56 Å as a root mean square. A real crystal may well not switch by so long a route.", "A path with a barrier of over 300 meV per atom doesn't show that a field could reverse the crystal."]}, "run_times": {"this_property": ["The learned potential PET-OMat, screening of polarisation-switching paths (10 atoms, 4 paths): 19 s on 4 vCPUs (AMD EPYC).", "r²SCAN relaxation, 3 runs (10 atoms): from 9 s (100 k-points, 13 steps) to 12 s (336 k-points, 2 steps) on 16 vCPUs, summing to 31 s.", "r²SCAN single point with band energies, 2 runs (10 atoms, 180 k-points): 9 s (bands at 45 k-points) and 14 s (bands at 484 k-points) on 16 vCPUs (Intel Xeon).", "r²SCAN single point with band energies (10 atoms, 180 k-points, bands at 30 k-points): 12 s on 4 vCPUs (AMD EPYC).", "r²SCAN single point with Berry-phase polarisation, 9 runs (10 atoms, 8×8×8 k-mesh): 8 to 22 s each on 16 vCPUs, summing to 1.9 min.", "r²SCAN single point with Berry-phase polarisation (10 atoms, 8×8×8 k-mesh): 13 s on 4 vCPUs (AMD EPYC).", "Together these used 49 vCPU-minutes."]}}